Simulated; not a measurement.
{"formula": "RbPbVCl6", "space_group": "P312", "property": "effective masses", "method": {"name": "r²SCAN+U+rVV10 without spin–orbit coupling or phonons, as the bare bands' conductivity masses, averaged over each edge's carriers at 300 K", "program": "The DFT code and BoltzTraP2 26.3.1"}, "notes": ["A carrier's mass is the harmonic mean over directions.", "The distance to the next band is the least at one k-point, among the states within 0.1 eV of the edge.", "A density-of-states mass is that of one band with both spins which would hold as many carriers.", "Spin–orbit coupling on its heavy atoms can change the masses markedly.", "The moments are held in their order, which a real crystal may have lost at 300 K. Another order, even of nearly the same energy, can halve or double a heavy mass.", "These masses can depend strongly on the U, and with the same U two codes differed by a quarter in one of our tests. Real carriers in such a crystal may hop as small polarons, which are left out.", "Coordinates of k are in the reciprocal axes of the conventional cell.", "The remaining notes are on the crystal's structure and ground state.", "In our tests on five chlorides and bromides, the gap in r²SCAN with a U was up to 1.5 eV too narrow.", "r²SCAN+U+rVV10 can choose the wrong magnetic order, or give one to a crystal that really has none."], "caution": "Some of these results are doubtful; see the notes after them.", "values": {"electron_mass_mₑ": 10, "electron_masses_by_direction_mₑ": {"in the ab plane": 13, "along c": 7.2}, "electron_density_of_states_mass_mₑ": 7.0, "effective_density_of_conduction_states_at_300_K_per_cm3": 4.6e+20, "conduction_bottom_at": "near k = (0.33, 0.33, 0.01)", "distance_to_the_next_conduction_band_of_its_spin_eV": 1.38, "distance_to_the_conduction_bottom_of_the_other_spin_eV": 1.27, "hole_mass_mₑ": 3.1, "hole_masses_by_direction_mₑ": {"in the ab plane": 2.3, "along c": 12}, "hole_density_of_states_mass_mₑ": 3.2, "effective_density_of_valence_states_at_300_K_per_cm3": 1.5e+20, "valence_top_at": "near k = (0.33, 0.33, 0.01)", "distance_to_the_next_valence_band_of_its_spin_eV": 0.26, "distance_to_the_valence_top_of_the_other_spin_eV": 0.73}, "structure": {"cell": {"a": 6.992, "c": 6.672}, "sites": [["Rb", "1a", 0, 0, 0], ["Pb", "1d", "1/3", "2/3", 0.5], ["V", "1f", "2/3", "1/3", 0.5], ["Cl", "6l", 0.3921, 0.0507, 0.7105]], "relaxed_in": "r²SCAN+U+rVV10 (U = 1 eV on V)", "starting_structure": "a calculated one from the Alexandria database"}, "ground_state": {"method": "r²SCAN+U+rVV10", "program": "dft", "energy_above_hull_meV_per_atom": 66, "magnetic_order": "ferromagnetic", "kind_of_order_is_decided_in_this_method": false}, "notes_on_the_results": {"notes": ["The gap of these bands, 1.24 eV, is well under HSE06's, 2.52, but HSE06 can overstate the gaps of such compounds, so either may be the nearer.", "The remaining notes are on the crystal's structure and ground state.", "The magnetic order is undecided, since the lowest states are too close to rank with confidence."], "on_the_method": {"known_error": "We have no test on magnets or on bands as narrow as its electrons' and holes', whose masses depend strongly on the functional and the U, and whose real carriers often hop as small polarons."}}, "run_times": {"this_property": ["r²SCAN+U+rVV10 single point with band energies, 5 runs (9 atoms, 150 k-points, spin-polarised): from 11 s (bands at 68 k-points) to 78 s (bands at 320 k-points) on 16 vCPUs, summing to 3.2 min.", "r²SCAN+U+rVV10 single point with band energies (9 atoms, 150 k-points, bands at 1 k-point, spin-polarised): 33 s on 4 vCPUs (Intel Xeon).", "BoltzTraP2, band interpolation and Boltzmann transport (9 atoms, 3 bands, 230 irreducible k-points): 3 s on 4 vCPUs (AMD EPYC).", "Together these used 54 vCPU-minutes."]}}